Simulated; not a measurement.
{"formula": "Y4SnSb3", "space_group": "Pm-3m", "property": "Bader charges", "method": {"name": "r²SCAN+rVV10, with Bader's analysis of the density", "program": "our DFT code", "known_error": "In our tests on over 100 crystals, our DFT code's and VASP's mean charges of an element differed by 0.01 e in the median, and by about 0.3 e at most, in perchlorates, where our DFT code's match a calculation with all the electrons."}, "notes": ["Sites are numbered by element in the order of the structure's list, and are given only where an element's atoms differ by 0.05 e or more.", "A Bader charge is not an oxidation state: in a salt it's usually smaller, and in an alloy it also counts how the atoms share the space.", "Our own script averages the atoms' charges, and gives any maximum of the density on a bond between two like atoms of a non-metal or metalloid to those atoms.", "Electrons between the atoms, as in an electride, count as an atom's unless the density has a maximum there.", "The values leave out spin–orbit coupling."], "values": {"mean_charges_e": {"Y": 1.7, "Sn": -1.65, "Sb": -1.71}, "charges_of_unlike_sites_e": {"Y1": 1.75, "Y2": 1.68}, "mean_basin_volumes_Å3": {"Y": 17.1, "Sn": 41.8, "Sb": 42.2}}, "structure": {"cell": {"a": 6.187}, "sites": [["Y", "1a", 0, 0, 0], ["Y", "3c", 0, 0.5, 0.5], ["Sn", "1b", 0.5, 0.5, 0.5], ["Sb", "3d", 0.5, 0, 0]], "relaxed_in": "r²SCAN+rVV10", "starting_structure": "a calculated one from the Alexandria database"}, "ground_state": {"method": "r²SCAN+rVV10", "program": "our DFT code", "energy_above_hull_meV_per_atom": 65, "magnetic_order": "none"}, "run_times": {"this_property": ["Our DFT code, r²SCAN+rVV10 single point with Bader charges (8 atoms, 500 k-points): 11 s on 4 vCPUs (Intel Xeon)."]}}